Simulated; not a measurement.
{"formula": "YbPO4", "space_group": "I4_1/amd", "property": "the phonon spectrum, its stability, and the vibrational entropy and zero-point energy", "method": {"name": "harmonic phonons, starting from the crystal as relaxed in r²SCAN", "program": "dft", "settings": {"functional": "PBEsol"}, "in_general": "Force constants come from frozen waves, after relaxing the crystal again if the functional is another, and the LO–TO splitting from Born charges. Anharmonicity is left out, so a structure that heat keeps stable can have imaginary modes. Soft modes depend strongly on the cell, and therefore on the functional. Nine in ten simple crystals' entropies lie within 6% of measured ones (76 tests; CRC Handbook; Robie and Hemingway, 1995). The DFT code gives the forces and Born charges. Our own scripts find the force constants and frequencies at the calculated wavevectors. phonopy interpolates between them, and the scripts sum over its modes."}, "values": {"has_no_imaginary_phonon_by_PBEsol": null, "lowest_optical_phonon_at_Γ_(negative_if_imaginary)_by_PBEsol_in_cm⁻¹": null, "highest_phonon_at_Γ_without_the_LO_shift_by_PBEsol_in_cm⁻¹": null, "lowest_phonon_among_the_waves_that_double_the_cell_(negative_if_imaginary)_by_PBEsol_in_cm⁻¹": null, "most_imaginary_phonon_(negative_or_0_if_there_is_none)_by_PBEsol_in_cm⁻¹": null, "top_of_the_phonon_spectrum_by_PBEsol_in_cm⁻¹": null, "mean_phonon_frequency_by_PBEsol_in_cm⁻¹": null, "ratio_of_the_lowest_phonon_gap's_upper_edge_to_its_lower_(1_if_there_is_no_gap)_by_PBEsol": null, "zero-point_energy_by_PBEsol_in_meV_per_atom": null, "vibrational_entropy_at_298_K_by_PBEsol_in_J/(K·mol_of_atoms)": null, "harmonic_heat_capacity_at_298_K_by_PBEsol_in_J/(K·mol_of_atoms)": null}, "structure": {"origin_choice": 2, "cell": {"a": 6.823, "c": 5.974}, "sites": [["Yb", "4a", 0, 0.75, 0.125], ["P", "4b", 0, 0.25, 0.375], ["O", "16h", 0, 0.0738, 0.2138]], "relaxed_in": "r²SCAN", "starting_structure": "a measured one from the Crystallography Open Database"}, "notes_on_the_results": {"notes": ["Harmonic phonons with PBEsol: not settled, since shifts of the atoms by about 0.003 Å are enough to put the electrons in another state."]}, "run_times": {"this_calculation": ["PBEsol single point (24 atoms, 32 k-points, spin-polarised): 45 s on 4 vCPUs (AMD EPYC).", "PBEsol single point, 2 runs (24 atoms, spin-polarised): 70 s (360 k-points) and 1.9 min (384 k-points) on 16 vCPUs (AMD EPYC).", "PBEsol single point, 42 runs (spin-polarised): from 8.0 min (24 atoms, 384 k-points) to 79 min (48 atoms, 192 k-points) on 32 vCPUs, summing to 18 h.", "PBEsol relaxation (24 atoms, 128 k-points, spin-polarised, 7 steps): 2.1 min on 16 vCPUs (AMD EPYC).", "PBEsol single point, with its SCF unconverged, 168 runs (spin-polarised): from 6.1 min (24 atoms, 384 k-points) to 2.7 h (48 atoms, 192 k-points) on 16 vCPUs, summing to 100 h.", "PBEsol single point, with its SCF unconverged (48 atoms, 192 k-points, spin-polarised): 79 min on 32 vCPUs (AMD EPYC).", "Together these used 2207 vCPU-hours."]}}